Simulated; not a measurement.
{"formula": "KLiCu2Cl4", "space_group": "I222", "property": "band gap under pressure", "method": {"name": "r²SCAN+rVV10, from cells of slightly less and more volume with the shape and atoms relaxed, at 0 K", "program": "dft", "known_error": "In our tests of r²SCAN on nine mostly stiff crystals without moments, the gap's dE/d ln V was on average 1.0 eV from the measured one and its dE/dP 7 meV per GPa, though a soft crystal's error per GPa can be many times that."}, "notes": ["The remaining notes are on the crystal's structure and ground state.", "r²SCAN binds monovalent Cu in halides too weakly against divalent Cu and the metal, by 0.3 to 0.5 eV for each Cu atom in our tests against measurement. So it makes the real CuCl, CuBr and CuI unstable, and halides with less Cu too stable.", "r²SCAN+rVV10 puts Cu's and Ag's filled d levels too high, so such a compound's gap is typically 1 to 2 eV too narrow, and can close."], "caution": "Some of these results are doubtful; see the notes after them.", "values": {"gap_slope_with_pressure_meV_per_GPa": -127, "gap_slope_with_log_volume_eV": 2.19, "least_direct_gap_slope_with_log_volume_eV": 0.6, "hydrostatic_bulk_modulus_GPa": 17.3}, "structure": {"cell": {"a": 6.387, "b": 7.233, "c": 7.816}, "sites": [["K", "2a", 0, 0, 0], ["Li", "2c", 0, 0, 0.5], ["Cu", "4j", 0, 0.5, 0.1632], ["Cl", "8k", 0.2298, 0.1762, 0.3261]], "relaxed_in": "r²SCAN+rVV10", "starting_structure": "a calculated one from the Alexandria database"}, "ground_state": {"method": "r²SCAN+rVV10", "program": "dft", "energy_above_hull_meV_per_atom": 32, "band_gap_eV": 2.32, "magnetic_order": "none"}, "notes_on_the_results": {"notes": ["With 2% less and more volume (steps of 0.02 in ln V), and the shape and atoms relaxed, the pressure changes by +0.36 and −0.33 GPa, which is a bulk modulus of 17.3 GPa. Each 1% of volume changes a by 0.13%, b by 0.40% and c by 0.47%.", "The r²SCAN+rVV10 gap changes by −46 meV when squeezed and by +41 meV when stretched, so dE/d ln V is 2.19 eV and dE/dP is −126.5 meV per GPa.", "The least direct gap changes by −14 meV when squeezed and by +10 meV when stretched, so its dE/d ln V is 0.60 eV and its dE/dP is −34.7 meV per GPa.", "A slope of under 1 eV in the volume is within the method's error, so even its sign is unsure."]}, "run_times": {"this_property": ["r²SCAN+rVV10 relaxation in a fixed cell, 6 runs (8 atoms, 6×6×6 k-mesh): from 11 s (3 steps) to 24 s (4 steps) on 16 vCPUs (Intel Xeon), summing to 1.7 min.", "r²SCAN+rVV10 single point with band energies, 3 runs (8 atoms, 4×4×4 k-mesh, bands at 44 k-points): 19 to 20 s each on 4 vCPUs (Intel Xeon), summing to 58 s.", "Together these used 31 vCPU-minutes."]}}